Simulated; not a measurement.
{"formula": "Nb6Zn7", "space_group": "R-3m", "property": "phonon-limited electrical resistivity", "method": {"name": "Harmonic phonons and their coupling to the electrons by linear response in r²SCAN, without spin–orbit coupling, and then the Boltzmann equation, whose result our own script scales to the converged plasma energy", "program": "dft", "known_error": "In our tests it gave 0.35 to 1.6 times the measured resistivities of 37 compounds, and typically 0.85 times."}, "notes": ["The mesh of phonons stands for a supercell 15 Å wide. The electrons' smearing of 0.4 eV, with which the phonons were calculated, can hide a weak charge-density wave. For the sums over the Fermi surface, the phonons and their coupling were interpolated onto a much denser mesh.", "The resistivity that is given without an axis is the inverse of the conductivity's mean over directions, the mean free path is a mean too, and the plasma energy a root mean square.", "In our tests on 20 superconductors, λ in r²SCAN was typically 1.5 times the value inferred from experiment."], "caution": "Some of these results are doubtful; see the notes after them.", "values": {"resistivity_300K_microohm_cm": 49, "resistivity_by_axis_300K_microohm_cm": {"a": 64, "c": 34}, "resistivity_rise_300K_percent_per_K": 0.37, "resistivity_77K_microohm_cm": 6.7, "resistivity_of_8nm_wire_along_best_of_three_axes_300K_microohm_cm": 53, "current_weighted_mean_free_path_300K_nm": 7.3, "drude_lifetime_300K_fs": 20, "electronic_thermal_conductivity_by_wiedemann_franz_300K_W_per_m_K": 15, "plasma_energy_eV": 2.3, "plasma_energy_by_axis_eV": {"a": 2.0, "c": 2.7}, "root_mean_square_fermi_speed_1e6_m_per_s": 0.33, "states_of_both_spins_at_fermi_level_per_eV_per_atom": 0.27, "electron_phonon_coupling_lambda": 0.21, "transport_electron_phonon_coupling": 0.21, "phonon_energy_below_which_half_of_the_transport_coupling_lies_meV": 20, "phonon_energy_below_which_half_of_the_resistivity_at_77K_lies_meV": 18}, "structure": {"cell": {"a": 5.049, "c": 27.27}, "sites": [["Nb", "6c", 0, 0, 0.1648], ["Nb", "6c", 0, 0, 0.3508], ["Nb", "6c", 0, 0, 0.4554], ["Zn", "3a", 0, 0, 0], ["Zn", "18h", 0.1641, 0.8359, 0.7419]], "relaxed_in": "r²SCAN", "starting_structure": "a calculated one from the Materials Project"}, "ground_state": {"method": "r²SCAN", "program": "dft", "energy_above_hull_meV_per_atom": 0, "magnetic_order": "none"}, "notes_on_the_results": {"notes": ["The density of states is averaged over much less than 0.1 eV, and a mean over that range differs from it.", "In μΩ cm, the resistivity is 1207 times the transport coupling, λ_tr, over the square of the plasma energy in eV, times 0.95 for how fully 300 K excites the phonons, and times 1.05 for the rest: the current favours the states that scatter least, and the bands change within kT of the Fermi level. The rise with temperature and the value at 77 K are by Ziman's formula, which at 77 K lay 10 to 80% above the full Boltzmann equation in our tests.", "The wire is a square one along c, the best of three directions at right angles, whose walls scatter every electron diffusely. Wires in other directions may differ: in our two tests on cubic metals, they gave up to 7% more in NiAl, and about twice as much in ReO₃.", "The mean free path isn't scaled to the converged plasma energy, and its convergence with the mesh for the Fermi surface wasn't checked. With an eighth of the points on the mesh for the Fermi surface, the resistivity comes out 2% lower, and changes by up to 3% along single directions, and the wire's differs by 2%. The full mesh's density of states is within 3% of the converged one. The phonons' own mesh wasn't refined. At q = (0, 0, 1.5) and q = (0.5, 0, 0.5) in the reciprocal axes of the cell that is given, where a distortion would double the primitive cell, the phonons are merely interpolated, so an instability there could be missed."]}, "run_times": {"this_property": ["r²SCAN single point, 2 runs (13 atoms): 6 s (49 k-points) and 18 s (500 k-points) on 4 vCPUs (AMD EPYC).", "r²SCAN relaxation (13 atoms, 242 k-points, 3 steps): 9 s on 16 vCPUs (AMD EPYC).", "r²SCAN DFPT electron–phonon coupling with its ground state, Boltzmann resistivity and Eliashberg equations (13 atoms, 128 k-points, 16-point q-mesh, 3,456-point fine k- and q-mesh): 23 min on 60 vCPUs (Intel Xeon).", "Together these used 23 vCPU-hours."]}}